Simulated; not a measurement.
{"material": "amorphous SiO₂/largely crystalline HfO₂ with an oxide layer of C, at 10.9×10¹⁴ cations/cm²", "family": "thinner and thicker dipole layers between amorphous silica and largely crystalline hafnia", "design": {"dopant": "C", "codopant": null, "share": 50, "cations": 12}, "added_cations_1e14_per_cm2": {"C": 10.88}, "method": "Learned potentials made this structure. NEP89 quenched the two films, and PET-MAD relaxed them, and then, with every mass set to 25 u, melted the middle of the stack at 5000 K, held it at 3200 K for 4.5 ps, cooled it to 1400 K in 9 ps and then to 100 K, and relaxed it. r²SCAN at 500 eV (PAW, Γ point, dipole correction) then relaxed it for up to 12 steps, towards 0.12 eV/Å. Atoms tagged 0 stayed where the potentials put them, and those tagged 2 moved as one body. The undoped stacks' and crystalline oxides' values were calculated beforehand in the DFT code, with the same PAW files. A threshold shift is the vacuum step of a blank, which is the same stack with a layer of HfO₂, less this stack's. In trials with C alone, at eight cations a cell, no chain of bonds joined the silica to the hafnia in 12 of 16 cells. The shift of such a cell is that of two separate faces with the oxide between them, and not of a bonded gate stack. About half of the carbon was free CO₂. The blank's layer has as many cations as this one. What HSE06 adds to the blank is taken from a blank with eight. No cell was tested for whether bonds still join the silica to the hafnia.", "check_against_measurements": "At this dose the method failed its check. With La, Al and Y, mean shifts from the blank were 0.37 V off, where predicting no shift gives 0.29, though the three came out in the measured order. From the stack with no layer, which wasn't the check's zero, they were 0.20 V off. The measured values were interpolated or scaled from other doses, and the other elements and quantities are unchecked at this one. No measured shift was compared for C.", "limits": "There is no silicon channel, gate metal or fixed charge, and the layer was put at the interface by hand. The potentials have no explicit long-range electrostatics. PET-MAD's energies favour large dipoles more than r²SCAN's do, so it probably exaggerates differences between layers. The slab's free faces can set its gap. The melt's height is fixed by an assumed volume for each oxide, which the added thickness mostly repeats.", "note": "This is one small glass. Its step scatters from glass to glass by 0.6 to 1.2 V, depending on the layer, so only the mean of many is a prediction. A state's shares are as the DFT code divides it among the atoms, and another division would give other shares.", "zero_of_the_shifts": "The blank only adds HfO₂ to HfO₂, which should shift nothing, yet its vacuum step lies 0.41 ± 0.05 V from that of the stack with no layer, for an unknown cause. So the zero of these shifts is unsure by about that much, and those from the blank were mostly more negative than the measured ones.", "r2SCAN": {"vacuum_step_hafnia_less_silica_eV": -4.898, "slab_gap_eV": 0.292, "highest_filled_state_shares": {"O": 0.95, "Si": 0.05, "Hf": 0.0, "C": 0.0}, "lowest_empty_state_shares": {"O": 0.4, "Si": 0.0, "Hf": 0.59, "C": 0.01}, "threshold_shift_V": 3.181, "largest_force_left_eV_per_angstrom": 1.498, "dopants": {"C": {"effective_coordination_number": 2.15, "oxygen_bond_angstrom": 1.178, "share_of_its_oxygens_on_Si": 0.0, "share_of_its_oxygens_on_Hf": 0.31}}, "Si_O_Si_bridges": 48, "oxygens_on_one_Si": 1, "O_O_bonds": 0}, "structure_from_the_learned_potentials": {"cell_angstrom": [10.5, 10.5, 32.0], "elements": "O O Si O O O O O O Si Si Si Si O O Si O Si O O O Si Si O O Si O O Si O O O O Si O Si Si O O Si O O O O O O O O Si O O O Si O O O O Si Si Si Si O Si Si O O O O O Si O O Hf O O Hf O Hf Hf O O O Hf Hf O O Hf O Hf O Hf O O O Hf O Hf O O O O O Hf O O O O O O O O O O O O O O O O Hf O O Hf Hf O O O Hf O O Hf Hf O O O Hf O O Hf Hf O Hf Hf Hf O O O O C C O O C C C O C O O C O O O O C C O O O O O C O O O O C O C O", "tags": "110010010100100011101110111010101001111001101001011001010110000100111010212121212121211122222212111112212222111211112111111211222211222212212122111111111111111111111111111111111111", "positions_angstrom": [[10.166, 2.438, 12.55], [4.241, 8.545, 9.73], [0.344, 5.976, 6.102], [9.718, 9.804, 5.291], [4.975, 2.022, 13.271], [4.152, 6.838, 7.789], [7.251, 0.693, 5.175], [9.254, 3.845, 16.302], [0.529, 8.757, 7.409], [7.198, 10.313, 11.35], [0.458, 9.596, 8.781], [3.5, 6.407, 6.362], [4.801, 5.426, 11.263], [6.832, 5.11, 6.652], [0.654, 3.058, 7.834], [5.507, 4.121, 6.52], [6.906, 10.308, 9.664], [9.441, 8.251, 11.02], [7.885, 5.533, 9.027], [6.113, 8.684, 7.794], [2.928, 2.434, 8.683], [4.177, 3.325, 9.284], [7.963, 5.435, 10.64], [4.323, 5.068, 5.905], [0.403, 8.289, 11.786], [1.589, 9.365, 11.46], [4.335, 4.399, 12.435], [5.189, 3.599, 8.028], [1.342, 2.042, 8.837], [5.562, 2.706, 5.648], [6.416, 5.478, 11.122], [8.28, 10.356, 7.378], [6.892, 0.288, 12.951], [6.818, 10.139, 8.061], [4.544, 0.043, 5.258], [1.056, 1.907, 11.902], [4.08, 2.809, 12.196], [5.801, 9.235, 11.624], [9.698, 8.888, 9.529], [5.759, 1.071, 5.812], [3.595, 9.379, 7.409], [4.361, 6.902, 11.705], [8.12, 1.338, 11.13], [9.48, 6.137, 7.032], [2.485, 2.5, 12.447], [8.721, 3.647, 7.382], [3.735, 7.748, 5.4], [1.689, 9.426, 9.835], [0.486, 8.895, 5.775], [0.953, 2.337, 10.354], [8.87, 6.722, 11.063], [1.92, 6.02, 6.58], [4.563, 8.34, 8.213], [7.595, 2.789, 13.279], [1.916, 9.595, 5.33], [4.026, 4.843, 9.922], [0.292, 7.362, 5.206], [4.453, 8.482, 11.314], [6.507, 1.63, 13.706], [8.717, 0.44, 5.906], [3.476, 9.358, 5.781], [0.119, 4.393, 5.623], [10.071, 3.192, 6.617], [8.607, 2.614, 11.985], [9.642, 1.796, 5.905], [0.574, 0.648, 8.405], [3.081, 9.068, 12.017], [1.119, 0.298, 12.069], [6.559, 1.329, 15.297], [8.234, 5.179, 7.519], [8.385, 9.226, 11.693], [5.866, 0.78, 7.408], [6.661, 5.952, 25.298], [9.642, 8.482, 22.858], [4.912, 7.065, 25.008], [1.32, 4.669, 22.604], [6.66, 4.579, 26.771], [3.983, 0.223, 19.29], [1.414, 3.288, 26.399], [1.134, 7.184, 21.115], [3.163, 4.579, 26.769], [5.222, 7.134, 20.535], [8.412, 8.538, 26.394], [4.99, 10.063, 22.713], [1.415, 9.793, 24.812], [8.16, 7.181, 20.746], [8.568, 10.189, 22.757], [10.181, 0.767, 23.084], [3.161, 5.952, 25.296], [3.162, 9.829, 26.77], [10.162, 0.705, 25.294], [10.162, 4.581, 26.771], [3.162, 2.138, 26.825], [6.662, 7.388, 26.823], [1.593, 8.089, 22.969], [1.414, 4.543, 24.815], [4.945, 6.814, 22.408], [10.279, 5.987, 23.166], [3.599, 8.416, 22.758], [1.358, 9.552, 21.59], [1.442, 3.563, 17.867], [8.41, 4.543, 24.816], [8.412, 3.288, 26.398], [2.117, 2.981, 22.474], [10.162, 2.14, 26.823], [3.161, 7.388, 26.821], [4.912, 1.817, 25.008], [10.162, 7.391, 26.822], [8.136, 10.086, 20.785], [3.582, 3.152, 18.653], [5.231, 10.1, 20.691], [8.41, 9.793, 24.81], [2.818, 6.084, 23.046], [6.379, 8.469, 22.493], [1.154, 6.764, 18.998], [0.574, 1.668, 15.273], [8.412, 7.068, 25.007], [8.826, 6.376, 18.063], [6.707, 0.552, 23.173], [6.632, 0.257, 16.939], [2.468, 10.338, 16.188], [2.941, 9.135, 18.862], [6.717, 8.486, 20.196], [6.662, 0.702, 25.298], [8.47, 2.545, 20.602], [6.687, 6.013, 23.142], [10.161, 9.831, 26.764], [1.413, 8.538, 26.395], [4.912, 9.79, 24.814], [1.414, 1.82, 25.008], [8.487, 6.836, 22.599], [1.229, 8.843, 19.674], [4.913, 4.541, 24.813], [6.663, 2.138, 26.824], [6.663, 9.829, 26.77], [4.912, 8.536, 26.397], [8.605, 4.042, 11.167], [8.412, 1.819, 25.007], [3.162, 0.702, 25.299], [9.003, 0.765, 19.426], [1.412, 7.068, 25.006], [1.632, 1.14, 22.034], [10.161, 5.953, 25.299], [4.913, 3.287, 26.396], [1.99, 7.712, 14.661], [8.053, 1.258, 17.847], [4.534, 9.476, 15.604], [3.757, 5.9, 17.595], [3.493, 9.915, 15.879], [2.303, 3.967, 14.989], [5.871, 6.778, 17.231], [10.004, 10.141, 14.945], [9.646, 2.794, 21.025], [1.292, 6.264, 20.146], [2.966, 7.089, 14.638], [6.126, 4.142, 19.626], [8.111, 4.018, 16.229], [7.366, 9.105, 15.557], [6.86, 9.268, 18.42], [9.323, 6.781, 17.096], [10.398, 9.979, 18.888], [9.969, 3.758, 21.76], [4.825, 4.592, 21.492], [2.587, 1.1, 20.312], [0.041, 0.658, 15.092], [5.478, 4.365, 20.542], [3.257, 0.578, 23.135], [6.972, 4.218, 16.185], [9.811, 7.208, 16.138], [4.57, 2.473, 10.649], [7.432, 7.506, 13.887], [4.817, 6.327, 17.397], [3.96, 6.493, 14.67], [0.039, 1.897, 20.595], [1.557, 5.092, 20.486], [3.169, 3.337, 15.435], [2.513, 3.368, 18.251], [4.961, 0.843, 17.743], [7.398, 8.322, 14.683], [1.444, 4.622, 14.572]]}, "structure_after_r2SCAN": {"cell_angstrom": [10.5, 10.5, 32.0], "elements": "O O Si O O O O O O Si Si Si Si O O Si O Si O O O Si Si O O Si O O Si O O O O Si O Si Si O O Si O O O O O O O O Si O O O Si O O O O Si Si Si Si O Si Si O O O O O Si O O Hf O O Hf O Hf Hf O O O Hf Hf O O Hf O Hf O Hf O O O Hf O Hf O O O O O Hf O O O O O O O O O O O O O O O O Hf O O Hf Hf O O O Hf O O Hf Hf O O O Hf O O Hf Hf O Hf Hf Hf O O O O C C O O C C C O C O O C O O O O C C O O O O O C O O O O C O C O", "tags": "110010010100100011101110111010101001111001101001011001010110000100111010212121212121211122222212111112212222111211112111111211222211222212212122111111111111111111111111111111111111", "positions_angstrom": [[10.178, 2.43, 12.574], [4.261, 8.539, 9.744], [0.344, 5.976, 6.102], [9.718, 9.804, 5.291], [4.96, 2.098, 13.264], [4.152, 6.838, 7.789], [7.251, 0.693, 5.175], [8.25, 4.848, 15.597], [0.529, 8.757, 7.409], [7.186, 10.347, 11.348], [0.458, 9.596, 8.781], [3.5, 6.407, 6.362], [4.878, 5.449, 11.268], [6.832, 5.11, 6.652], [0.654, 3.058, 7.834], [5.507, 4.121, 6.52], [6.91, 10.305, 9.668], [9.416, 8.264, 11.03], [7.855, 5.58, 9.014], [6.113, 8.684, 7.794], [2.921, 2.478, 8.717], [4.184, 3.363, 9.279], [8.01, 5.422, 10.605], [4.323, 5.068, 5.905], [0.364, 8.32, 11.825], [1.58, 9.354, 11.469], [4.277, 4.46, 12.432], [5.189, 3.599, 8.028], [1.342, 2.043, 8.828], [5.562, 2.706, 5.648], [6.499, 5.34, 11.2], [8.28, 10.356, 7.378], [6.956, 0.383, 13.03], [6.818, 10.139, 8.061], [4.544, 0.043, 5.258], [1.066, 1.892, 11.901], [4.037, 2.874, 12.181], [5.724, 9.427, 11.672], [9.696, 8.911, 9.556], [5.759, 1.071, 5.812], [3.595, 9.379, 7.409], [4.564, 6.95, 11.734], [8.147, 1.337, 11.111], [9.48, 6.137, 7.032], [2.461, 2.532, 12.492], [8.721, 3.647, 7.382], [3.735, 7.748, 5.4], [1.682, 9.424, 9.853], [0.486, 8.895, 5.775], [0.951, 2.304, 10.362], [8.875, 6.722, 11.08], [1.92, 6.02, 6.58], [4.563, 8.34, 8.213], [7.582, 2.956, 13.094], [1.916, 9.595, 5.33], [4.089, 4.888, 9.929], [0.292, 7.362, 5.206], [4.479, 8.523, 11.321], [6.531, 1.803, 13.571], [8.717, 0.44, 5.906], [3.476, 9.358, 5.781], [0.119, 4.393, 5.623], [10.071, 3.192, 6.617], [8.671, 2.646, 11.875], [9.642, 1.796, 5.905], [0.574, 0.648, 8.405], [3.057, 8.986, 12.033], [1.175, 0.296, 12.11], [6.62, 1.822, 15.224], [8.234, 5.179, 7.519], [8.328, 9.211, 11.713], [5.866, 0.78, 7.408], [6.765, 7.097, 25.31], [9.657, 9.594, 22.819], [5.017, 8.211, 25.019], [1.438, 5.792, 22.603], [6.764, 5.724, 26.782], [4.098, 1.366, 19.221], [1.518, 4.434, 26.41], [1.346, 8.268, 21.124], [3.267, 5.725, 26.781], [5.254, 8.177, 20.628], [8.517, 9.684, 26.406], [5.078, 11.192, 22.697], [1.519, 10.939, 24.823], [8.241, 8.263, 20.746], [8.638, 11.319, 22.737], [10.26, 1.879, 23.082], [3.265, 7.097, 25.307], [3.266, 10.974, 26.782], [10.266, 1.851, 25.306], [10.266, 5.727, 26.783], [3.267, 3.284, 26.837], [6.767, 8.534, 26.835], [1.716, 9.208, 22.954], [1.518, 5.688, 24.826], [5.031, 7.919, 22.494], [10.435, 7.16, 23.181], [3.677, 9.546, 22.823], [1.476, 10.663, 21.582], [1.099, 4.6, 17.725], [8.515, 5.689, 24.827], [8.517, 4.433, 26.41], [2.208, 4.1, 22.571], [10.267, 3.286, 26.834], [3.266, 8.533, 26.832], [5.017, 2.962, 25.019], [10.267, 8.536, 26.834], [8.183, 11.205, 20.759], [3.225, 3.771, 18.127], [5.287, 11.182, 20.677], [8.515, 10.938, 24.822], [2.945, 7.198, 23.093], [6.427, 9.583, 22.546], [1.236, 7.822, 19.003], [0.047, 2.889, 15.61], [8.516, 8.213, 25.018], [8.921, 5.998, 18.481], [6.785, 1.685, 23.188], [6.721, 0.952, 16.885], [2.571, 11.656, 15.862], [2.987, 10.317, 18.834], [6.727, 9.537, 20.222], [6.766, 1.848, 25.309], [8.609, 3.69, 20.631], [6.793, 7.124, 23.171], [10.266, 10.977, 26.776], [1.518, 9.684, 26.406], [5.016, 10.935, 24.825], [1.518, 2.965, 25.019], [8.589, 7.91, 22.576], [1.324, 9.908, 19.651], [5.017, 5.686, 24.824], [6.767, 3.284, 26.835], [6.767, 10.975, 26.781], [5.017, 9.681, 26.408], [8.754, 4.032, 11.014], [8.516, 2.964, 25.018], [3.266, 1.848, 25.31], [9.087, 1.924, 19.457], [1.516, 8.214, 25.017], [1.765, 2.273, 22.01], [10.266, 7.099, 25.31], [5.017, 4.433, 26.408], [1.968, 8.734, 14.89], [8.161, 1.959, 17.819], [4.483, 10.399, 15.675], [3.901, 6.654, 17.636], [3.522, 11.037, 15.741], [2.163, 4.813, 14.508], [6.091, 7.151, 17.085], [9.523, 11.331, 15.378], [9.789, 3.973, 21.028], [1.46, 7.344, 20.142], [2.892, 8.045, 14.757], [5.811, 5.007, 19.621], [7.115, 4.861, 15.338], [7.267, 9.618, 15.677], [6.662, 9.968, 18.398], [9.251, 6.632, 17.558], [10.54, 11.168, 19.035], [10.087, 4.972, 21.74], [4.83, 5.642, 21.62], [2.848, 2.314, 20.408], [-0.466, 1.869, 15.457], [5.326, 5.336, 20.603], [3.359, 1.71, 23.167], [5.971, 4.889, 15.141], [9.584, 7.289, 16.666], [4.553, 2.511, 10.663], [7.145, 7.986, 14.042], [4.991, 6.897, 17.335], [3.823, 7.357, 14.699], [0.207, 3.108, 20.616], [1.768, 6.18, 20.482], [2.87, 4.211, 15.194], [2.164, 4.19, 17.903], [5.19, 1.844, 17.738], [7.2, 8.846, 14.792], [1.451, 5.443, 13.861]]}, "run_times": ["melt and quench of 2 cells with the learned potential PET-MAD, 64 runs (180 atoms): 2,877 to 6,051 s each on 4 vCPUs (AMD EPYC, Intel Xeon).", "r²SCAN relaxation, 117 runs (180 atoms): 285 to 1,718 s each on 16 vCPUs (AMD EPYC, Intel Xeon).", "HSE06 single point, 3 runs (180 atoms): 545 to 676 s each on 16 vCPUs (AMD EPYC).", "r²SCAN relaxation, 4 runs (180 atoms): 902 to 1,943 s each on 16 vCPUs (AMD EPYC, Intel Xeon)."]}